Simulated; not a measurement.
{"formula": "MnPt", "space_group": "P4/mmm", "property": "surface energy and work function", "of": {"face": "(1 0 0)", "terminations": ["Pt, with Mn at 1.42 Å beneath it as cut", "Mn, with Pt at 1.42 Å beneath it as cut"]}, "method": {"name": "r²SCAN on a slab", "program": "dft", "known_error": "In our r²SCAN tests on four faces of Fe and Ni, work functions were 0.25 to 1.0 eV too low, and Fe's mean surface energy matched measurement; other magnets' are untested."}, "notes": ["The slab was started in the crystal's magnetic order, and no other was tried at the face.", "The surface stress is rough: in our test on one face of a metal, it went from 0.8 to 1.9 N/m with the mesh and the thickness.", "The moments are sizes, for each element's outermost atoms, however deep those lie. Each is within a sphere whose radius is about 0.4 of its atom's shortest bond, so a change in that bond at the face changes the value by that alone.", "The cut breaks 38.6 Mn–Pt (2.71 Å), 9.6 Mn–Mn (2.83 Å) and 9.6 Pt–Pt (2.83 Å) bonds per nm², for the two new faces together.", "The slab's two sides differ, so its energy and stress are their means, and any pair of numbers is in the order of the terminations.", "The slab is bare and stoichiometric. A learned potential (PET-OMat) chose its cut and starting positions, from which r²SCAN relaxed it, with its middle held. A reconstruction may have been missed, and no other thickness was tried.", "The values leave out spin–orbit coupling.", "The remaining notes are on the crystal's structure and ground state.", "r²SCAN can give a metal moments that are too large, or that the real one lacks, and can choose the wrong order.", "r²SCAN's large moments on Mn made several metals' volumes over 5% too large in our tests."], "structure": {"cell": {"a": 2.834, "c": 3.659}, "sites": [["Mn", "1a", 0, 0, 0], ["Pt", "1d", 0.5, 0.5, 0.5]], "relaxed_in": "r²SCAN", "starting_structure": "a measured one from the Crystallography Open Database", "slab": {"atoms": 16, "thickness_A": 11.3, "surface_cell": {"a": 3.66, "b": 5.67, "gamma": 90.0}}}, "values": {"mean_surface_energy_J_per_m2": 2.19, "work_function_eV": [4.7, 3.03], "mean_tensile_surface_stress_averaged_over_directions_N_per_m": 1.1, "outer_atoms_move_out_from_slab_middle_A": [{"Pt": -0.09}, {"Mn": -0.1}], "moment_within_spheres_of_topmost_atoms_μB": [{"Mn": 4.03}, {"Mn": 4.19}], "their_moment_within_spheres_in_the_crystal_μB": [{"Mn": 4.04}, {"Mn": 4.04}]}, "ground_state": {"method": "r²SCAN", "program": "dft", "energy_above_hull_meV_per_atom": 0, "magnetic_order": "antiferromagnetic"}, "notes_on_the_results": {"notes": ["Another cut of this face gives 2.23 J/m²."]}, "run_times": {"this_property": ["The learned potential PET-OMat, screening and relaxations of candidate slabs, 3 runs (at most 96 atoms): from 26 s (1 face) to 1.8 min (12 faces) on 16 vCPUs, summing to 2.7 min.", "r²SCAN relaxation in a fixed cell, 5 runs (spin-polarised, cell with vacuum): from 78 s (12 atoms, 81 k-points, 3 steps) to 5.4 min (32 atoms, 35 k-points, 5 steps) on 16 vCPUs (AMD EPYC), summing to 15 min.", "r²SCAN single point, 7 runs (spin-polarised): from 29 s (12 atoms, 196 k-points, cell with vacuum) to 4.1 min (32 atoms, 80 k-points, cell with vacuum) on 16 vCPUs (AMD EPYC), summing to 13 min.", "r²SCAN single point, 3 runs (4 atoms, spin-polarised): from 29 s (3,528 k-points) to 66 s (3,450 k-points) on 4 vCPUs (AMD EPYC), summing to 2.5 min.", "Together these used 8.2 vCPU-hours.", "These runs were for 5 cuts of its faces together."]}}